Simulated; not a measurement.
{"formula": "Sc8Ni2In", "space_group": "C2/m", "property": "plasma frequency and Fermi velocity", "method": {"name": "r²SCAN", "program": "The DFT code and BoltzTraP2 26.3.1", "known_error": "In our tests on 28 metals, its plasma frequencies missed the measured ones by 13% in the median and were mostly too high, most of all in the magnets Fe and FeSn, at 1.7 and 2.6 times the measured."}, "notes": ["BoltzTraP2 interpolated the bands from 931 irreducible k-points. The sums over the Fermi surface are at 300 K, without spin–orbit coupling. The plasma frequency is Drude's, unscreened. All electrons are taken to have one mean free path λ, which isn't calculated. Correlations that make electrons heavier are left out.", "These are the figures of the magnetic order that is given, and can change much with that order.", "The remaining notes are on the crystal's structure and ground state.", "r²SCAN can give a metal moments that are too large, or that the real one lacks, and can choose the wrong order."], "values": {"plasma_frequency_eV": 1.81, "rms_fermi_velocity_1e5_m_per_s": 1.89, "resistivity_times_mean_free_path_1e-16_ohm_m2": 31.2, "lowest_plasma_frequency_eV": 0.88, "highest_plasma_frequency_eV": 2.76, "resistivity_times_mean_free_path_along_best_axis_1e-16_ohm_m2": 14.6, "resistivity_times_mean_free_path_along_worst_axis_1e-16_ohm_m2": 105}, "structure": {"cell": {"a": 16.496, "b": 3.337, "c": 8.755, "beta": 99.79}, "sites": [["Sc", "4i", 0.1615, 0, 0.5161], ["Sc", "4i", 0.1763, 0, 0.8935], ["Sc", "4i", 0.3574, 0, 0.8077], ["Sc", "4i", 0.4722, 0, 0.3155], ["Ni", "4i", 0.2619, 0, 0.2772], ["In", "2a", 0, 0, 0]], "relaxed_in": "r²SCAN", "starting_structure": "a calculated one from the Alexandria database"}, "ground_state": {"method": "r²SCAN", "program": "dft", "energy_above_hull_meV_per_atom": 61, "magnetic_order": "antiferromagnetic"}, "notes_on_the_results": {"notes": ["The plasma frequency is 2.76 eV along b, 1.21 at 13° from the normal to the bc plane and 0.88 at 13° from c, with a root mean square of 1.81. On their own k-mesh, these sums have 0.76 states per eV and atom at the Fermi level.", "The resistivity times λ is 14.6 × 10⁻¹⁶ Ω m² along b, 55.9 at 16° from the normal to the bc plane and 105 at 16° from c, with a harmonic mean of 31.2."]}, "run_times": {"this_property": ["r²SCAN single point with band energies, 10 runs (22 atoms, 225 k-points, spin-polarised): from 92 s (bands at 196 k-points) to 9.1 min (bands at 310 k-points) on 16 vCPUs, summing to 52 min.", "BoltzTraP2, band interpolation and Boltzmann transport, 4 runs (22 atoms, 36 bands): from 5 s (56 irreducible k-points) to 14 s (931 irreducible k-points) on 4 vCPUs (AMD EPYC), summing to 33 s.", "Together these used 14 vCPU-hours."]}}